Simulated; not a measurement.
{"formula": "Mg2RhIrSn4", "space_group": "Amm2", "property": "Mössbauer parameters", "of": {"nucleus": "119Sn"}, "method": {"name": "r²SCAN", "program": "dft", "known_error": "In our tests its isomer shifts missed 27 measured ones by 0.12 mm/s on average, and its splittings were typically a quarter off, and too large for tin(II)."}, "notes": ["The parameters are for atoms at rest. Velocities are for the γ ray of 23.87 keV. The splitting has the sign of eQVzz, for the excited level's tabulated quadrupole moment Q of −132 mb (Stone, IAEA, INDC(NDS)-0833, 2021). A site's number counts its element's sites in the structure's order.", "The isomer shift is against CaSnO₃ or SnO₂, from the density at the nucleus by a straight line that is fitted to the measured shifts of 27 sites. How well it ranks similar crystals hasn't been tested.", "Spin–orbit coupling is left out, which can move the gradients at and beside Ir and Sn. In our tests it moved some heavy elements' by next to nothing, and Bi's in Bi₂Se₃ by over half.", "The remaining notes are on the crystal's structure and ground state.", "r²SCAN puts grey tin, the reference for Sn, about 0.1 eV per atom too far below white tin, the metal (against the real difference in Mehl et al., arXiv:2010.07168). So a metal's formation energy can be about 0.1 eV too high for each Sn atom, as our fit to measured intermetallics also finds, with a wide scatter. That changes its energy above the hull only where elemental Sn is a competing phase."], "structure": {"cell": {"a": 8.13, "b": 4.069, "c": 9.849}, "sites": [["Mg", "2a", 0, 0, 0], ["Mg", "2b", 0.5, 0, 0.1363], ["Rh", "2a", 0, 0, 0.284], ["Ir", "2b", 0.5, 0, 0.8507], ["Sn", "4c", 0.2031, 0, 0.7098], ["Sn", "4c", 0.2955, 0, 0.4246]], "relaxed_in": "r²SCAN", "starting_structure": "a calculated one from the Open Quantum Materials Database"}, "values": {"sites": {"Sn1": {"isomer_shift_mm_per_s": 1.77, "quadrupole_splitting_mm_per_s": -0.92, "Vzz_1e21_V_per_m2": 11.0, "asymmetry": 0.16, "Vzz_axis": "along c"}, "Sn2": {"isomer_shift_mm_per_s": 1.73, "quadrupole_splitting_mm_per_s": -1.03, "Vzz_1e21_V_per_m2": 12.3, "asymmetry": 0.2, "Vzz_axis": "along c"}}, "mean_isomer_shift_mm_per_s": 1.75}, "ground_state": {"method": "r²SCAN", "program": "dft", "energy_above_hull_meV_per_atom": 7, "magnetic_order": "none"}, "notes_on_the_results": {"notes": ["By Löwdin's projections, Sn1's valence shell holds 1.44 s and 2.98 p electrons, of which the p orbital along the axis of Vzz holds 0.88 electrons, and the two across it 1.05 each on average; Sn2's valence shell holds 1.44 s and 2.98 p electrons, of which the p orbital along the axis of Vzz holds 0.88 electrons, and the two across it 1.05 each on average. These counts move charge from anions to cations, so they compare only between sites with like neighbours, and to about 0.03 electron. In our tests an imbalance of under 0.2 electron followed the gradient poorly. In a few test crystals an s electron was worth about +3.6 mm/s of shift, and a p electron −0.4."]}, "run_times": {"this_property": ["r²SCAN single point with electric field gradients, 2 runs (8 atoms): 15 s (1,152 k-points) and 34 s (2,520 k-points) on 16 vCPUs (AMD EPYC).", "r²SCAN single point (8 atoms, 576 k-points): 45 s on 4 vCPUs (AMD EPYC).", "Together these used 16 vCPU-minutes."]}}